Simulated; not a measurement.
{"material": "amorphous SiO₂/largely crystalline HfO₂ with an oxide layer of 75% Sc and 25% La", "family": "dipole layers between amorphous silica and largely crystalline hafnia", "design": {"dopant": "La", "codopant": "Sc", "share": 75}, "added_cations_1e14_per_cm2": {"La": 1.81, "Sc": 5.44}, "method": "Learned potentials made this structure. NEP89 quenched the two films, and PET-MAD relaxed them, and then, with every mass set to 25 u, melted the middle of the stack at 5000 K, held it at 3200 K for 4.5 ps, cooled it to 1400 K in 9 ps and then to 100 K, and relaxed it. r²SCAN at 500 eV (PAW, Γ point, dipole correction) then relaxed it for up to 12 steps, towards 0.12 eV/Å. Atoms tagged 0 stayed where the potentials put them, and those tagged 2 moved as one body. The undoped stacks' and crystalline oxides' values were calculated beforehand in the DFT code, with the same PAW files. A threshold shift is the vacuum step of a blank, which is the same stack with a layer of HfO₂, less this stack's.", "check_against_measurements": "This method missed its check: for six elements, differences between mean shifts were 0.32 V off, where 0.25 was allowed and predicting no change gives 0.44. That supports a large change's direction, and not its size. The other quantities are unchecked. Measured with Sc alone, in other stacks: −0.05 V for a whole film of its oxide, with fixed charge taken out (Adachi et al., ECS Transactions 11(4), 157, 2007).", "limits": "There is no silicon channel, gate metal or fixed charge, and the layer was put at the interface by hand. The potentials have no explicit long-range electrostatics. PET-MAD's energies favour large dipoles more than r²SCAN's do, so it probably exaggerates differences between layers. The slab's free faces can set its gap. The melt's height is fixed by an assumed volume for each oxide, which the added thickness mostly repeats.", "note": "This is one small glass. Its step scatters from glass to glass by 0.6 to 1.2 V, depending on the layer, so only the mean of many is a prediction. A state's shares are as the DFT code divides it among the atoms, and another division would give other shares.", "zero_of_the_shifts": "The blank only adds HfO₂ to HfO₂, which should shift nothing, yet its vacuum step lies 0.26 ± 0.05 V from that of the stack with no layer, for an unknown cause. So the zero of these shifts is unsure by about that much, and those from the blank were mostly more negative than the measured ones.", "threshold_shift_of_all_cells_V": {"mean": -0.344, "standard_error": 0.061, "cells": 128, "mean_from_the_stack_with_no_layer": -0.079}, "r2SCAN": {"vacuum_step_hafnia_less_silica_eV": -1.239, "slab_gap_eV": 4.274, "highest_filled_state_shares": {"Si": 0.03, "O": 0.95, "Hf": 0.0, "Sc": 0.02, "La": 0.0}, "lowest_empty_state_shares": {"Si": 0.0, "O": 0.28, "Hf": 0.2, "Sc": 0.5, "La": 0.02}, "threshold_shift_V": -0.301, "largest_force_left_eV_per_angstrom": 0.114, "dopants": {"La": {"effective_coordination_number": 5.05, "oxygen_bond_angstrom": 2.443, "share_of_its_oxygens_on_Si": 0.8, "share_of_its_oxygens_on_Hf": 0.0}, "Sc": {"effective_coordination_number": 4.54, "oxygen_bond_angstrom": 2.049, "share_of_its_oxygens_on_Si": 0.36, "share_of_its_oxygens_on_Hf": 0.68}}, "Si_O_Si_bridges": 41, "oxygens_on_one_Si": 14, "O_O_bonds": 0}, "structure_from_the_learned_potentials": {"cell_angstrom": [10.5, 10.5, 29.0], "elements": "Si O Si O O O O Si Si Si O Si Si O O O O O Si O O O Si Si O O Si O O Si Si O Si O O O O O Si O O Si O O O O O Si Si O O O O Si Si O O O O O O Si Si O O O O Si O Si O O O Hf Hf O Hf Hf O Hf Hf O O O O O O O O O Hf Hf Hf O O O O O O O Hf Hf Hf Hf O O O O Hf O O O Hf O O Hf O O O O O Hf O O O O O Hf O O O O Hf O Hf Hf Hf Hf O O O O O Hf O O O O O O O O Sc Sc O O O La O Sc Sc Sc Sc La", "tags": "11111001000011011001110101010110000100111000010100101100000111001011101122211121121121111122211112121112121211111212221211212212111211111211122111111111111111111111", "positions_angstrom": [[7.349, 6.655, 9.885], [10.462, 6.468, 13.205], [1.755, 4.156, 10.495], [3.786, 6.482, 15.921], [7.123, 0.209, 9.733], [4.228, 0.771, 5.968], [3.615, 0.023, 8.322], [10.402, 6.26, 10.109], [8.544, 1.323, 6.084], [1.654, 8.799, 6.588], [7.317, 7.693, 6.065], [6.32, 3.353, 6.12], [10.222, 6.027, 14.75], [6.919, 3.16, 10.104], [10.498, 6.438, 8.509], [6.535, 5.693, 10.944], [8.86, 6.484, 10.423], [3.289, 8.769, 6.419], [4.272, 9.977, 6.937], [6.983, 8.172, 10.237], [1.852, 1.994, 15.126], [0.096, 7.412, 15.64], [1.027, 1.058, 5.799], [5.606, 3.016, 9.125], [3.034, 5.487, 7.985], [4.4, 2.127, 9.795], [7.544, 6.204, 6.707], [0.903, 7.3, 10.856], [8.376, 9.32, 7.948], [4.997, 6.203, 14.831], [6.66, 4.085, 11.444], [3.107, 3.1, 7.094], [0.102, 6.146, 6.929], [7.594, 2.522, 5.535], [7.888, 10.376, 5.668], [5.193, 3.676, 11.933], [9.104, 5.886, 6.4], [1.35, 9.315, 8.129], [3.245, 1.7, 10.91], [9.676, 0.047, 10.053], [0.331, 4.841, 10.793], [2.081, 4.222, 7.629], [1.308, 1.248, 7.404], [0.946, 4.78, 6.622], [2.177, 1.953, 5.021], [2.269, 2.974, 11.446], [8.712, 1.345, 7.728], [6.835, 9.621, 10.948], [7.343, 9.203, 6.668], [6.665, 4.953, 6.127], [5.3, 7.607, 14.056], [1.139, 9.95, 5.541], [7.149, 1.299, 17.124], [3.965, 5.661, 9.258], [8.544, 0.18, 8.852], [5.803, 9.532, 7.06], [6.145, 2.661, 7.598], [0.892, 7.412, 6.279], [7.179, 6.339, 8.286], [7.687, 3.943, 12.653], [1.524, 3.597, 8.998], [9.615, 10.321, 11.712], [2.012, 0.276, 8.516], [4.918, 3.121, 5.283], [2.968, 5.268, 10.555], [10.025, 1.533, 5.439], [2.104, 0.8, 10.07], [0.762, 7.677, 12.436], [5.068, 4.529, 9.017], [3.613, 2.255, 5.794], [4.488, 7.093, 9.652], [10.127, 1.08, 12.584], [2.015, 9.715, 22.13], [9.021, 8.043, 23.261], [0.282, 5.607, 21.652], [0.258, 6.444, 19.618], [9.024, 2.728, 21.066], [0.006, 1.452, 14.489], [9.031, 4.617, 22.158], [3.865, 5.588, 17.784], [5.49, 8.028, 19.524], [7.272, 6.798, 23.388], [2.192, 7.738, 13.206], [7.2, 1.124, 20.841], [5.52, 1.651, 22.835], [3.669, 9.006, 19.864], [5.57, 6.994, 17.854], [3.294, 9.298, 15.363], [0.269, 3.7, 20.643], [0.304, 1.744, 17.195], [3.762, 0.316, 22.668], [7.264, 0.315, 22.679], [5.519, 8.052, 23.254], [3.684, 6.384, 19.687], [0.22, 10.2, 15.405], [5.538, 9.466, 11.898], [3.761, 1.158, 20.853], [3.774, 9.238, 23.971], [8.985, 1.79, 19.144], [9.022, 1.647, 22.851], [0.229, 0.51, 18.912], [2.101, 2.869, 17.145], [3.792, 0.419, 18.945], [3.782, 5.61, 21.651], [6.26, 5.607, 15.614], [2.021, 1.651, 22.833], [7.275, 3.743, 16.726], [2.01, 7.144, 21.454], [7.22, 5.598, 17.626], [7.31, 8.956, 19.855], [5.542, 4.496, 18.263], [9.063, 9.875, 18.129], [2.031, 2.748, 21.054], [5.532, 4.624, 22.148], [2.086, 1.975, 19.058], [0.261, 0.313, 22.678], [5.512, 7.143, 21.448], [3.772, 6.796, 23.391], [7.409, 6.285, 19.659], [0.267, 9.233, 23.979], [3.793, 3.839, 16.612], [7.22, 0.378, 18.887], [7.261, 9.236, 23.979], [4.314, 5.246, 13.72], [2.031, 4.621, 22.149], [0.272, 6.792, 23.397], [7.289, 3.673, 20.639], [7.287, 5.608, 21.65], [1.964, 10.009, 18.144], [9.263, 4.567, 17.906], [9.026, 2.538, 15.122], [5.521, 9.716, 22.119], [5.535, 2.724, 17.015], [0.254, 9.053, 19.828], [0.26, 5.834, 17.556], [9.011, 7.938, 19.523], [5.528, 2.727, 21.025], [2.018, 8.047, 23.259], [7.634, 9.254, 15.245], [1.864, 4.633, 18.081], [3.657, 1.319, 17.053], [9.025, 7.14, 21.453], [9.015, 9.711, 22.133], [1.961, 7.983, 19.499], [10.456, 9.075, 12.348], [5.62, 2.56, 14.87], [5.479, 9.86, 18.428], [0.784, 5.085, 15.6], [1.989, 7.22, 17.627], [0.318, 1.157, 20.843], [5.44, 1.876, 19.03], [8.893, 7.187, 17.626], [2.279, 7.643, 15.353], [8.867, 2.627, 17.223], [8.039, 9.976, 12.031], [8.753, 5.509, 15.009], [3.776, 3.712, 20.623], [5.802, 9.866, 14.297], [3.832, 1.306, 12.358], [2.183, 0.115, 16.137], [7.526, 3.966, 14.607], [9.198, 8.924, 16.227], [4.249, 3.072, 13.457], [4.328, 7.154, 11.918]]}, "structure_after_r2SCAN": {"cell_angstrom": [10.5, 10.5, 29.0], "elements": "Si O Si O O O O Si Si Si O Si Si O O O O O Si O O O Si Si O O Si O O Si Si O Si O O O O O Si O O Si O O O O O Si Si O O O O Si Si O O O O O O Si Si O O O O Si O Si O O O Hf Hf O Hf Hf O Hf Hf O O O O O O O O O Hf Hf Hf O O O O O O O Hf Hf Hf Hf O O O O Hf O O O Hf O O Hf O O O O O Hf O O O O O Hf O O O O Hf O Hf Hf Hf Hf O O O O O Hf O O O O O O O O Sc Sc O O O La O Sc Sc Sc Sc La", "tags": "11111001000011011001110101010110000100111000010100101100000111001011101122211121121121111122211112121112121211111212221211212212111211111211122111111111111111111111", "positions_angstrom": [[7.307, 6.792, 9.85], [10.334, 6.609, 13.063], [1.749, 4.297, 10.457], [3.226, 7.215, 15.461], [7.012, 0.331, 9.482], [4.228, 0.771, 5.968], [3.615, 0.023, 8.322], [10.352, 6.398, 10.102], [8.544, 1.323, 6.084], [1.654, 8.799, 6.588], [7.317, 7.693, 6.065], [6.32, 3.353, 6.12], [9.837, 6.353, 14.581], [6.892, 3.214, 10.096], [10.498, 6.438, 8.509], [6.461, 5.819, 10.812], [8.822, 6.652, 10.411], [3.289, 8.769, 6.419], [4.272, 9.977, 6.937], [6.924, 8.317, 10.156], [1.39, 2.729, 14.678], [-0.272, 7.775, 15.394], [1.027, 1.058, 5.799], [5.606, 3.04, 9.107], [3.034, 5.487, 7.985], [4.391, 2.17, 9.795], [7.544, 6.204, 6.707], [0.773, 7.566, 10.814], [8.376, 9.32, 7.948], [4.445, 6.865, 14.394], [6.634, 4.263, 11.339], [3.107, 3.1, 7.094], [0.102, 6.146, 6.929], [7.594, 2.522, 5.535], [7.888, 10.376, 5.668], [5.186, 3.885, 11.926], [9.104, 5.886, 6.4], [1.35, 9.315, 8.129], [3.236, 1.773, 10.899], [9.53, 0.117, 10.132], [0.361, 5.02, 10.812], [2.081, 4.222, 7.629], [1.308, 1.248, 7.404], [0.946, 4.78, 6.622], [2.177, 1.953, 5.021], [2.303, 3.116, 11.409], [8.712, 1.345, 7.728], [6.548, 9.803, 10.663], [7.343, 9.203, 6.668], [6.665, 4.953, 6.127], [4.757, 8.228, 13.558], [1.139, 9.95, 5.541], [6.651, 2.199, 16.811], [4.003, 5.714, 9.216], [8.544, 0.18, 8.852], [5.803, 9.532, 7.06], [6.145, 2.661, 7.598], [0.892, 7.412, 6.279], [7.179, 6.339, 8.286], [7.722, 4.228, 12.486], [1.494, 3.644, 9.008], [9.165, 10.522, 11.754], [2.012, 0.276, 8.516], [4.918, 3.121, 5.283], [2.953, 5.413, 10.499], [10.025, 1.533, 5.439], [2.107, 0.833, 10.075], [0.396, 7.971, 12.363], [5.057, 4.546, 8.988], [3.613, 2.255, 5.794], [4.459, 7.2, 9.458], [9.665, 1.302, 12.572], [1.5, 10.657, 21.729], [8.506, 8.986, 22.86], [-0.234, 6.549, 21.251], [-0.25, 7.375, 19.254], [8.51, 3.659, 20.668], [-0.487, 2.057, 14.377], [8.515, 5.56, 21.757], [3.366, 6.47, 17.405], [5.001, 8.914, 19.106], [6.756, 7.741, 22.987], [1.766, 8.385, 13.094], [6.712, 2.068, 20.45], [5.004, 2.593, 22.434], [3.205, 9.933, 19.536], [5.048, 7.896, 17.405], [3.005, 10.128, 15.076], [-0.254, 4.642, 20.246], [-0.196, 2.506, 16.708], [3.247, 1.258, 22.266], [6.748, 1.257, 22.278], [5.003, 8.994, 22.853], [3.21, 7.334, 19.292], [-0.045, 10.756, 15.216], [5.087, 9.786, 11.303], [3.208, 2.114, 20.462], [3.258, 10.18, 23.57], [8.526, 2.66, 18.766], [8.506, 2.59, 22.45], [-0.233, 1.394, 18.512], [1.506, 3.853, 16.673], [3.314, 1.333, 18.592], [3.266, 6.552, 21.25], [5.727, 6.38, 15.221], [1.505, 2.594, 22.432], [6.784, 4.601, 16.424], [1.495, 8.087, 21.053], [6.705, 6.48, 17.213], [6.807, 9.864, 19.498], [5.03, 5.399, 17.902], [8.565, 10.723, 17.744], [1.51, 3.68, 20.634], [5.016, 5.566, 21.747], [1.5, 2.903, 18.626], [-0.255, 1.256, 22.277], [4.996, 8.086, 21.047], [3.256, 7.739, 22.99], [6.846, 7.235, 19.254], [-0.248, 10.176, 23.578], [3.264, 4.707, 16.249], [6.749, 1.258, 18.522], [6.745, 10.178, 23.578], [3.844, 5.821, 13.306], [1.515, 5.564, 21.748], [-0.244, 7.735, 22.996], [6.776, 4.612, 20.244], [6.771, 6.55, 21.249], [1.537, 10.883, 17.811], [8.73, 5.451, 17.656], [8.486, 3.171, 14.864], [5.005, 10.658, 21.718], [5.021, 3.593, 16.724], [-0.234, 9.971, 19.44], [-0.234, 6.64, 17.339], [8.5, 8.877, 19.125], [5.014, 3.676, 20.642], [1.502, 8.989, 22.858], [7.274, 10.105, 14.892], [1.422, 5.538, 17.821], [3.191, 2.237, 16.71], [8.509, 8.082, 21.052], [8.5, 10.653, 21.732], [1.51, 8.943, 19.118], [9.829, 9.172, 12.365], [5.17, 3.356, 14.653], [4.987, 10.763, 18.065], [0.203, 5.302, 15.54], [1.543, 8.121, 17.269], [-0.176, 2.076, 20.445], [4.931, 2.778, 18.696], [8.388, 8.05, 17.255], [1.812, 8.569, 15.162], [8.373, 3.506, 16.887], [7.544, 10.286, 11.907], [8.286, 6.109, 14.738], [3.262, 4.655, 20.224], [5.33, 10.488, 13.782], [3.782, 1.455, 12.385], [1.896, 0.983, 15.799], [7.027, 4.564, 14.3], [8.771, 9.624, 15.873], [3.85, 3.69, 13.223], [3.675, 7.809, 11.501]]}, "run_times": ["melt and quench of 2 cells with the learned potential PET-MAD, 64 runs (164 atoms): 1,986 to 5,424 s each on 4 vCPUs (AMD EPYC, Intel Xeon).", "r²SCAN relaxation, 128 runs (164 atoms): 110 to 802 s each on 16 vCPUs (AMD EPYC, Intel Xeon).", "HSE06 single point, 4 runs (164 atoms): 373 to 626 s each on 16 vCPUs (AMD EPYC, Intel Xeon)."]}